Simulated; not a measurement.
{"material": "amorphous Y₀.₆B₀.₄O₁.₂₉N₀.₁₄ on 4H-SiC", "family": "amorphous insulators on GaN and silicon carbide", "design": {"channel": "4H-SiC", "host": "Y", "guest": "B", "share": 0.4, "nitrogen": 0.1}, "what": "one cell of amorphous Y₀.₆B₀.₄O₁.₂₉N₀.₁₄", "formula": "Y27B18N7O57", "method": "Quenched from the melt with the learned potential PET-MAD, which also gave the vibrations, and relaxed with its cell in r²SCAN (our DFT code). The gap with vibrations is from one snapshot, so its difference from the gap at rest is noisy. A gap is at Γ. It passes over one filled level for every 20 anions, and up to as many empty ones that are spread over fewer than ten atoms. The optical permittivity is from r²SCAN in VASP.", "check_against_measurements": {"summary": "Barriers for holes were compared with 18 photoemission values from three groups, mostly of simple oxides on GaN. A change of insulator within one group's values was 0.63 eV off, against 1.03 eV for predicting no change, but among the metal oxides alone it was hardly better than predicting no change. Barriers for electrons failed the same check (1.6 eV off, no better than no change), and oxynitrides, the interface's own dipole and the other properties are unchecked.", "properties": {"barrier for holes": {"bar": "missed, with an error in a change of 0.63 eV, where 0.5 was allowed and predicting no change gives 1.03", "least_change_taken_as_resolved": "0.65 eV"}}, "failed": {"barrier for electrons": "an error in a change of 1.63 eV, against a bar of 0.50 and 1.60 for predicting no change"}}, "known_limit": "Against 12 measured cases on GaN and SiC, ten of this method's conduction edges were within about 0.8 eV, as often high as low. MgO's was about 3 eV too low, and that of an oxide of Al and Ti 1.5 eV too high. So a change in the barrier for electrons between insulators was no better than predicting none.", "caveats": ["By our own rule, a cell is partly crystallised if its cations' strongest Bragg peak is over half a perfect crystal's. Glassy ones have 0.15 to 0.4 of it, and some lie between.", "The hybrid's gaps of these glasses can miss those of real films by about 2 eV either way. Silica's is 9.9 eV against a measured 8.9 (Afanas'ev and Stesmans, 2000), and MgO's barriers on GaN are 2.3 eV for holes and 0.1 for electrons, against a measured 1.2 and 2.8 (Supardan and colleagues, 2019)."], "quench_ps": 14.1, "partly_crystallised": false, "density_g_cm3": 4.179, "optical_permittivity_zz": 3.459, "gap_ev": {"r2scan": 4.314, "hse06": 5.221, "dielectric_dependent_pbe0": 6.274, "dielectric_dependent_pbe0_with_vibrations": 5.975}, "cations": {"B": {"anions_around": 2.944, "median_bond_angstrom": 1.387}, "Y": {"anions_around": 6.63, "median_bond_angstrom": 2.329}}, "largest_force_left_ev_angstrom": 0.028, "structure_from_learned_potential": {"lattice_angstrom": [[11.319, 0.0, 0.0], [0.0, 11.319, 0.0], [0.0, 0.0, 11.319]], "sites_fractional": [["Y", 0.775, 0.5086, 0.4355], ["B", 0.3125, 0.0089, 0.6682], ["Y", 0.279, 0.7649, 0.4556], ["O", 0.4081, 0.0647, 0.3628], ["B", 0.0325, 0.6707, 0.0962], ["O", 0.457, 0.9507, 0.8574], ["B", 0.5168, 0.163, 0.0687], ["O", 0.449, 0.8616, 0.3752], ["O", 0.9844, 0.3679, 0.885], ["N", 0.3313, 0.8971, 0.6138], ["O", 0.8901, 0.8778, 0.2393], ["Y", 0.5728, 0.8898, 0.0514], ["O", 0.9614, 0.5811, 0.4711], ["O", 0.2708, 0.3507, 0.5123], ["O", 0.8341, 0.3974, 0.2611], ["O", 0.386, 0.6136, 0.3955], ["Y", 0.8148, 0.1009, 0.0205], ["O", 0.6006, 0.4492, 0.2263], ["B", 0.0682, 0.5307, 0.4365], ["Y", 0.2519, 0.8432, 0.1444], ["B", 0.0681, 0.3124, 0.8131], ["B", 0.4294, 0.9614, 0.3046], ["N", 0.3081, 0.7886, 0.8099], ["O", 0.6049, 0.6013, 0.4707], ["O", 0.7786, 0.9025, 0.0641], ["O", 0.1649, 0.8289, 0.316], ["O", 0.4705, 0.4516, 0.6605], ["B", 0.9846, 0.0045, 0.5421], ["Y", 0.8328, 0.4652, 0.7887], ["O", 0.3915, 0.1045, 0.6434], ["O", 0.6046, 0.1002, 0.0068], ["Y", 0.6304, 0.6723, 0.6503], ["O", 0.8008, 0.7603, 0.7205], ["O", 0.3382, 0.6727, 0.1727], ["Y", 0.0369, 0.0124, 0.8001], ["O", 0.2679, 0.5427, 0.949], ["Y", 0.8214, 0.0182, 0.3636], ["O", 0.4432, 0.4403, 0.0862], ["Y", 0.4313, 0.6235, 0.007], ["O", 0.408, 0.384, 0.2865], ["Y", 0.8599, 0.7891, 0.9108], ["Y", 0.2497, 0.2414, 0.6761], ["O", 0.2002, 0.343, 0.1563], ["O", 0.7952, 0.3071, 0.9441], ["O", 0.024, 0.824, 0.7975], ["N", 0.9384, 0.8913, 0.5106], ["Y", 0.2929, 0.3589, 0.9812], ["Y", 0.6967, 0.2298, 0.5953], ["O", 0.7724, 0.5433, 0.6293], ["O", 0.6269, 0.0713, 0.6823], ["O", 0.8639, 0.2982, 0.6582], ["O", 0.6016, 0.3092, 0.7501], ["Y", 0.5704, 0.712, 0.3141], ["Y", 0.7723, 0.9421, 0.6677], ["O", 0.6445, 0.3554, 0.4584], ["O", 0.9614, 0.2479, 0.0555], ["O", 0.5948, 0.6844, 0.1189], ["O", 0.401, 0.3036, 0.7973], ["O", 0.529, 0.1986, 0.182], ["N", 0.9129, 0.0884, 0.612], ["O", 0.1928, 0.7294, 0.6406], ["Y", 0.9915, 0.7462, 0.3367], ["B", 0.4929, 0.3632, 0.7363], ["O", 0.1523, 0.6143, 0.4182], ["O", 0.9169, 0.6624, 0.0623], ["B", 0.2773, 0.8065, 0.6905], ["Y", 0.4666, 0.458, 0.4703], ["B", 0.0845, 0.1323, 0.4124], ["N", 0.0466, 0.2177, 0.7334], ["O", 0.6307, 0.8464, 0.5656], ["O", 0.6794, 0.886, 0.2471], ["O", 0.1801, 0.3499, 0.823], ["O", 0.6717, 0.1101, 0.4392], ["O", 0.4106, 0.1865, 0.0148], ["B", 0.4861, 0.4225, 0.1977], ["Y", 0.25, 0.5313, 0.2563], ["B", 0.9414, 0.2041, 0.6643], ["Y", 0.0074, 0.3056, 0.2369], ["O", 0.6558, 0.7853, 0.9032], ["O", 0.1084, 0.7438, 0.0334], ["O", 0.0975, 0.053, 0.5018], ["Y", 0.5113, 0.9895, 0.5286], ["N", 0.088, 0.4098, 0.4006], ["O", 0.4277, 0.9498, 0.1853], ["O", 0.7923, 0.1301, 0.2085], ["O", 0.5551, 0.6139, 0.8399], ["O", 0.7484, 0.5962, 0.9228], ["B", 0.9117, 0.3083, 0.9661], ["B", 0.1071, 0.0478, 0.0734], ["B", 0.6501, 0.6646, 0.8929], ["Y", 0.968, 0.7103, 0.6398], ["O", 0.7755, 0.65, 0.3007], ["O", 0.0683, 0.6138, 0.1973], ["O", 0.8421, 0.9911, 0.8491], ["O", 0.3955, 0.8169, 0.9979], ["N", 0.1947, 0.0545, 0.1451], ["O", 0.9826, 0.144, 0.3515], ["B", 0.783, 0.8803, 0.1836], ["B", 0.3859, 0.8561, 0.88], ["O", 0.0226, 0.0299, 0.9972], ["O", 0.177, 0.2131, 0.3839], ["B", 0.1788, 0.3333, 0.4369], ["Y", 0.7559, 0.5592, 0.136], ["Y", 0.6783, 0.2644, 0.2862], ["Y", 0.326, 0.1865, 0.2255], ["Y", 0.5077, 0.1308, 0.8236], ["Y", 0.1542, 0.6644, 0.853], ["O", 0.9881, 0.583, 0.7792], ["O", 0.2237, 0.0455, 0.7421]]}, "structure_after_r2scan": {"lattice_angstrom": [[11.192, -0.141, 0.332], [-0.141, 11.069, -0.099], [0.332, -0.099, 11.577]], "sites_fractional": [["Y", 0.7707, 0.5068, 0.4272], ["B", 0.3223, 0.0135, 0.6738], ["Y", 0.2804, 0.7666, 0.4555], ["O", 0.4142, 0.0726, 0.3703], ["B", 0.0322, 0.6724, 0.0899], ["O", 0.4485, 0.964, 0.84], ["B", 0.5302, 0.1672, 0.0603], ["O", 0.4551, 0.8655, 0.3768], ["O", 0.9401, 0.3201, 0.8658], ["N", 0.3356, 0.8981, 0.6187], ["O", 0.8982, 0.8734, 0.2438], ["Y", 0.5773, 0.8882, 0.0714], ["O", 0.9578, 0.5733, 0.4632], ["O", 0.2662, 0.3622, 0.5242], ["O", 0.836, 0.3728, 0.2944], ["O", 0.3903, 0.614, 0.3778], ["Y", 0.8318, 0.0917, 0.025], ["O", 0.6008, 0.4394, 0.214], ["B", 0.0685, 0.5248, 0.4314], ["Y", 0.2439, 0.8502, 0.1426], ["B", 0.0465, 0.2773, 0.8129], ["B", 0.4295, 0.966, 0.3123], ["N", 0.3107, 0.7861, 0.8132], ["O", 0.5991, 0.6014, 0.4714], ["O", 0.7927, 0.899, 0.0728], ["O", 0.1734, 0.8388, 0.3215], ["O", 0.4812, 0.472, 0.6596], ["B", 0.9838, 0.9886, 0.5409], ["Y", 0.8167, 0.4595, 0.7886], ["O", 0.3974, 0.1151, 0.6389], ["O", 0.621, 0.1067, 0.996], ["Y", 0.6196, 0.6626, 0.6491], ["O", 0.7903, 0.7555, 0.728], ["O", 0.3205, 0.6776, 0.1587], ["Y", 0.0458, 0.0033, 0.7865], ["O", 0.2618, 0.5315, 0.937], ["Y", 0.8305, 0.0152, 0.3737], ["O", 0.4279, 0.4521, 0.0986], ["Y", 0.4166, 0.6302, 0.9997], ["O", 0.4065, 0.3738, 0.2885], ["Y", 0.8627, 0.7859, 0.9103], ["Y", 0.2501, 0.2465, 0.6826], ["O", 0.1975, 0.3389, 0.1626], ["O", 0.8004, 0.4007, 0.9962], ["O", 0.0235, 0.8113, 0.7865], ["N", 0.9423, 0.8704, 0.5119], ["Y", 0.2841, 0.3499, 0.9866], ["Y", 0.6919, 0.2401, 0.5879], ["O", 0.7744, 0.5435, 0.6255], ["O", 0.6291, 0.0825, 0.6818], ["O", 0.8621, 0.2946, 0.6469], ["O", 0.6086, 0.3349, 0.7533], ["Y", 0.5766, 0.7095, 0.3175], ["Y", 0.7626, 0.941, 0.6823], ["O", 0.6255, 0.354, 0.4554], ["O", 0.9486, 0.2668, 0.0606], ["O", 0.5858, 0.6918, 0.12], ["O", 0.3994, 0.3212, 0.7934], ["O", 0.5354, 0.1879, 0.175], ["N", 0.9025, 0.0794, 0.5945], ["O", 0.2172, 0.7088, 0.6423], ["Y", 0.9987, 0.7452, 0.341], ["B", 0.4971, 0.3841, 0.7365], ["O", 0.1521, 0.6156, 0.4114], ["O", 0.9195, 0.6545, 0.0517], ["B", 0.2897, 0.7988, 0.6932], ["Y", 0.4553, 0.4588, 0.4692], ["B", 0.0988, 0.1207, 0.4233], ["N", 0.0442, 0.2083, 0.7085], ["O", 0.63, 0.8463, 0.5726], ["O", 0.6855, 0.8871, 0.2537], ["O", 0.1538, 0.2961, 0.859], ["O", 0.6734, 0.1109, 0.4377], ["O", 0.4273, 0.1986, 0.0092], ["B", 0.4823, 0.4206, 0.1972], ["Y", 0.2501, 0.5269, 0.249], ["B", 0.9365, 0.1969, 0.6462], ["Y", 0.0025, 0.287, 0.2427], ["O", 0.6551, 0.8079, 0.9107], ["O", 0.1098, 0.7482, 0.0243], ["O", 0.1033, 0.0388, 0.5097], ["Y", 0.5171, 0.991, 0.5284], ["N", 0.0945, 0.402, 0.4001], ["O", 0.4185, 0.9557, 0.1955], ["O", 0.8123, 0.1244, 0.2146], ["O", 0.5508, 0.6334, 0.839], ["O", 0.739, 0.6136, 0.9177], ["B", 0.8998, 0.336, 0.9831], ["B", 0.1155, 0.0593, 0.0562], ["B", 0.646, 0.6859, 0.8895], ["Y", 0.9488, 0.6903, 0.6377], ["O", 0.7689, 0.6401, 0.2897], ["O", 0.0656, 0.622, 0.1908], ["O", 0.8515, 0.9923, 0.8513], ["O", 0.4005, 0.8343, 0.9938], ["N", 0.1928, 0.0664, 0.1346], ["O", 0.0023, 0.1282, 0.3594], ["B", 0.7934, 0.8793, 0.1906], ["B", 0.3863, 0.8646, 0.877], ["O", 0.0361, 0.0424, 0.9796], ["O", 0.194, 0.206, 0.4024], ["B", 0.1836, 0.3319, 0.4444], ["Y", 0.7453, 0.5601, 0.1157], ["Y", 0.6749, 0.2533, 0.2899], ["Y", 0.3319, 0.1811, 0.2299], ["Y", 0.5071, 0.1426, 0.8234], ["Y", 0.151, 0.6565, 0.8435], ["O", 0.9817, 0.5654, 0.7758], ["O", 0.2346, 0.0525, 0.7531]]}, "run_times": ["r²SCAN and HSE06 on the channel's crystal in our DFT code (8 atoms): 8 s on 16 vCPUs (Intel Xeon).", "melt, quench and vibrations of the glass with PET-MAD, 6 runs (109 atoms): 1,598 to 2,166 s each on 4 vCPUs (AMD EPYC).", "r²SCAN relaxation of the glass in our DFT code, 6 runs (109 atoms): 165 to 963 s each on 16 vCPUs (AMD EPYC, Intel Xeon).", "levels of the glass in our DFT code, once with HSE06 and twice with dielectric-dependent PBE0, 6 runs (109 atoms): 217 to 630 s each on 16 vCPUs (AMD EPYC, Intel Xeon).", "melt and quench of the insulator on the channel with PET-MAD, 10 runs (284 atoms): 657 to 2,037 s each on 16 vCPUs (AMD EPYC, Intel Xeon).", "r²SCAN relaxation of the stack in our DFT code, 10 runs (380 atoms): 227 to 508 s each on 16 vCPUs (AMD EPYC, Intel Xeon)."]}